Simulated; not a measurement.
{"formula": "V2CrNiIr2Al2", "space_group": "P-4m2", "property": "orbital make-up of the electronic states", "method": {"name": "r²SCAN, with Löwdin's projections of the states", "program": "our DFT code", "known_error": "In our tests on 61 crystals, our DFT code and VASP agreed within 0.05 eV on a centre and 1 point on a share nine times in ten, but another choice of orbitals often changes a share by 10 to 60% of itself, and typically moves a centre by 0.1 eV, or by 0.3 for an early metal's d and 0.7 for a metal's p."}, "notes": ["Our DFT code projects the states on free atoms' orbitals, made orthogonal by Löwdin's method, and our own script averages over energy, so counts and shares are approximate.", "A shell's centre is the mean energy of the middle 80% of its filled states, over all its element's atoms, and its marks are the means around their 10% and 90% points. Its count includes its share of the bonds, so a formally empty shell has one too.", "Energies are from the Fermi level, and states are counted down to −12 eV, or −17 for V 3d, Cr 3d and Al 3p. A shell may have gaps between its marks, so its centre is a mean and needn't be a level. Weight in a distant band can pull a mark far out, and the centre too.", "Densities of states are of both spins, and are converged to about 5%, except beside narrow peaks and in dips. Those at the Fermi level are averaged over about 0.1 eV, so beside a steep edge they take in its tail.", "The rest of the states lies in shells that aren't named, such as most elements' outer s, or in no orbital, as between the atoms. Most metals' empty p shells aren't projected on, so their neighbours' counts and shares take in part of that weight.", "These states are calculated without spin–orbit coupling, which would split Ir 5d.", "The remaining notes are on the crystal's structure and ground state.", "r²SCAN puts the magnetic metals Cr, Fe and Co too low in energy beside many of their compounds, so one that has been made can seem unstable, most of all where that element is among its competing phases.", "r²SCAN can give a metal moments that are too large, or that the real one lacks, and can choose the wrong order."], "values": {"filled_shells": {"V 3d": {"electrons_per_atom": 3.8, "centre_eV": -2.69, "lower_mark_eV": -5.4, "upper_mark_eV": -0.6}, "Cr 3d": {"electrons_per_atom": 5.3, "centre_eV": -2.11, "lower_mark_eV": -4.9, "upper_mark_eV": -0.8}, "Ni 3d": {"electrons_per_atom": 8.8, "centre_eV": -2.54, "lower_mark_eV": -4.3, "upper_mark_eV": -1.3}, "Ir 5d": {"electrons_per_atom": 8.0, "centre_eV": -4.12, "lower_mark_eV": -5.8, "upper_mark_eV": -2.0}, "Al 3p": {"electrons_per_atom": 2.5, "centre_eV": -4.28, "lower_mark_eV": -7.0, "upper_mark_eV": -1.5}}, "states_at_the_fermi_level_per_eV_per_atom": 0.51, "mean_states_per_eV_per_atom_in_ranges_from_the_fermi_level": {"−1.5 to 0 eV": 0.57, "−0.3 to 0 eV": 0.51, "0 to 0.3 eV": 0.53, "0 to 1.5 eV": 1.02}, "shares_at_the_fermi_level_percent": {"V 3d": 35, "Ni 3d": 22, "Ir 5d": 17, "Cr 3d": 14, "Al 3p": 6, "the rest": 5}, "states_at_the_fermi_level_per_eV_per_atom_of_its_element": {"V 3d": 0.71, "Cr 3d": 0.58, "Ni 3d": 0.91, "Ir 5d": 0.34, "Al 3p": 0.12}}, "structure": {"cell": {"a": 4.167, "c": 6.041}, "sites": [["V", "2g", 0, 0.5, 0.2381], ["Cr", "1a", 0, 0, 0], ["Ni", "1c", 0.5, 0.5, 0.5], ["Ir", "1b", 0.5, 0.5, 0], ["Ir", "1d", 0, 0, 0.5], ["Al", "2g", 0, 0.5, 0.7391]], "relaxed_in": "r²SCAN", "starting_structure": "a calculated one from the Open Quantum Materials Database"}, "ground_state": {"method": "r²SCAN", "program": "our DFT code", "energy_above_hull_meV_per_atom": 54, "magnetic_order": "ferrimagnetic"}, "notes_on_the_results": {"notes": ["Within 1.5 eV of the Fermi level the density of states, per eV and atom and averaged over about 0.1 eV, is highest (1.35) at +1.20 eV. Within 1.5 eV of the Fermi level it is lowest (0.30) at −0.90 eV."]}, "run_times": {"this_property": ["Our DFT code, r²SCAN single point with density of states (8 atoms, 486 k-points, 2,816-point k-mesh for the density of states, spin-polarised): 51 s on 16 vCPUs (AMD EPYC)."]}}